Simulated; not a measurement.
{"material": "amorphous SiO₂/largely crystalline HfO₂ with an oxide layer of 75% Bi and 25% La", "family": "dipole layers between amorphous silica and largely crystalline hafnia", "design": {"dopant": "La", "codopant": "Bi", "share": 75}, "added_cations_1e14_per_cm2": {"Bi": 5.44, "La": 1.81}, "method": "Learned potentials made this structure. NEP89 quenched the two films, and PET-MAD relaxed them, and then, with every mass set to 25 u, melted the middle of the stack at 5000 K, held it at 3200 K for 4.5 ps, cooled it to 1400 K in 9 ps and then to 100 K, and relaxed it. r²SCAN at 500 eV (PAW, Γ point, dipole correction) then relaxed it for up to 12 steps, towards 0.12 eV/Å. Atoms tagged 0 stayed where the potentials put them, and those tagged 2 moved as one body. The undoped stacks' and crystalline oxides' values were calculated beforehand in the DFT code, with the same PAW files. A threshold shift is the vacuum step of a blank, which is the same stack with a layer of HfO₂, less this stack's.", "check_against_measurements": "This method missed its check: for six elements, differences between mean shifts were 0.32 V off, where 0.25 was allowed and predicting no change gives 0.44. That supports a large change's direction, and not its size. The other quantities are unchecked. No measured shift was compared for Bi.", "limits": "There is no silicon channel, gate metal or fixed charge, and the layer was put at the interface by hand. The potentials have no explicit long-range electrostatics. PET-MAD's energies favour large dipoles more than r²SCAN's do, so it probably exaggerates differences between layers. The slab's free faces can set its gap. The melt's height is fixed by an assumed volume for each oxide, which the added thickness mostly repeats.", "note": "This is one small glass. Its step scatters from glass to glass by 0.6 to 1.2 V, depending on the layer, so only the mean of many is a prediction. A state's shares are as the DFT code divides it among the atoms, and another division would give other shares.", "zero_of_the_shifts": "The blank only adds HfO₂ to HfO₂, which should shift nothing, yet its vacuum step lies 0.26 ± 0.05 V from that of the stack with no layer, for an unknown cause. So the zero of these shifts is unsure by about that much, and those from the blank were mostly more negative than the measured ones.", "threshold_shift_of_all_cells_V": {"mean": -0.705, "standard_error": 0.06, "cells": 126, "mean_from_the_stack_with_no_layer": -0.448}, "r2SCAN": {"vacuum_step_hafnia_less_silica_eV": -0.908, "slab_gap_eV": 3.707, "highest_filled_state_shares": {"O": 0.84, "Si": 0.01, "Hf": 0.03, "Bi": 0.11, "La": 0.0}, "lowest_empty_state_shares": {"O": 0.45, "Si": 0.01, "Hf": 0.09, "Bi": 0.44, "La": 0.02}, "threshold_shift_V": -0.195, "largest_force_left_eV_per_angstrom": 0.117, "dopants": {"Bi": {"effective_coordination_number": 4.33, "oxygen_bond_angstrom": 2.25, "share_of_its_oxygens_on_Si": 0.43, "share_of_its_oxygens_on_Hf": 0.52}, "La": {"effective_coordination_number": 5.53, "oxygen_bond_angstrom": 2.396, "share_of_its_oxygens_on_Si": 0.33, "share_of_its_oxygens_on_Hf": 0.58}}, "Si_O_Si_bridges": 42, "oxygens_on_one_Si": 12, "O_O_bonds": 0}, "structure_from_the_learned_potentials": {"cell_angstrom": [10.5, 10.5, 30.0], "elements": "O Si O Si O O Si Si O Si O Si O O O O Si O O O O Si Si O O O Si O O O O O Si O O O O Si O O O O Si O O Si Si Si O O O Si O O Si O O O O O O Si Si O O O O O Si Si Si Si O O O O O Hf O Hf O Hf O O O O Hf O O O Hf O O O Hf Hf O O O O O Hf O O O Hf O O O O O Hf Hf Hf Hf Hf Hf O O Hf O O O O Hf Hf O Hf O O Hf O Hf O O O O Hf Hf Hf O O O O O O O O O O Bi O O La O Bi O Bi La O Bi Bi O Bi", "tags": "11000111100000111010100001100110101010001001010000001100100111111111110012121112111122121221121111122122122212211212212221221212222211112212121111111111111111111111", "positions_angstrom": [[3.36, 9.71, 13.808], [6.442, 2.636, 11.353], [5.775, 4.204, 5.745], [0.482, 7.724, 6.388], [7.397, 4.171, 7.755], [5.171, 3.562, 11.416], [5.63, 10.382, 10.926], [3.902, 8.769, 12.652], [7.545, 3.236, 12.39], [7.151, 4.893, 6.308], [1.87, 5.605, 8.624], [2.647, 4.184, 8.634], [4.549, 8.046, 6.646], [10.038, 4.964, 7.62], [7.024, 2.51, 9.852], [7.313, 5.138, 10.293], [6.456, 6.416, 9.976], [0.224, 9.252, 5.844], [7.48, 7.711, 9.991], [6.677, 8.81, 7.759], [5.893, 1.193, 11.829], [1.114, 0.074, 6.297], [10.056, 5.0, 5.989], [2.691, 8.866, 8.55], [0.391, 0.531, 7.665], [10.122, 8.142, 16.766], [3.585, 3.666, 11.604], [0.072, 7.45, 7.964], [1.223, 1.496, 5.516], [10.285, 5.968, 10.174], [0.534, 0.965, 12.28], [8.544, 4.627, 5.484], [2.908, 9.729, 9.947], [0.797, 4.043, 5.508], [2.836, 2.315, 12.093], [3.434, 2.932, 5.8], [6.954, 10.217, 10.059], [5.918, 7.465, 7.277], [4.088, 4.281, 7.899], [10.306, 6.548, 5.506], [0.821, 9.983, 15.029], [8.363, 1.619, 7.85], [0.286, 5.98, 8.644], [9.03, 5.32, 12.57], [2.669, 10.062, 6.35], [7.717, 4.636, 13.316], [9.507, 0.617, 8.472], [7.537, 9.067, 9.105], [5.611, 6.534, 8.57], [2.092, 7.518, 6.336], [8.942, 9.605, 8.577], [4.738, 3.371, 6.702], [8.537, 0.396, 12.572], [9.623, 0.933, 10.098], [7.131, 2.637, 8.24], [1.788, 3.089, 7.762], [8.168, 4.204, 14.797], [5.706, 2.26, 7.473], [6.842, 6.506, 6.34], [6.273, 5.446, 13.315], [4.407, 10.366, 9.888], [9.795, 0.147, 11.567], [4.91, 5.987, 12.572], [5.265, 6.521, 11.097], [3.596, 4.967, 12.604], [2.875, 8.741, 11.317], [5.353, 9.249, 12.049], [1.982, 0.541, 10.189], [1.507, 1.757, 11.243], [10.072, 9.039, 15.345], [1.808, 2.898, 6.124], [3.081, 8.616, 6.984], [8.762, 10.032, 15.601], [1.975, 8.921, 24.512], [8.89, 0.041, 20.809], [5.475, 8.919, 24.508], [5.342, 7.882, 20.645], [0.263, 6.349, 20.314], [5.281, 5.22, 20.799], [3.726, 2.521, 24.074], [2.008, 5.174, 16.996], [3.839, 1.456, 20.4], [10.204, 5.5, 18.479], [5.227, 3.019, 17.228], [3.728, 3.991, 22.683], [7.227, 3.99, 22.692], [2.749, 10.457, 15.616], [1.984, 6.478, 24.456], [2.026, 5.382, 20.829], [0.225, 3.994, 22.695], [7.225, 2.517, 24.078], [8.162, 2.344, 17.193], [5.478, 0.047, 20.868], [8.975, 6.477, 24.463], [3.717, 6.608, 20.269], [0.06, 1.183, 20.322], [3.785, 0.12, 18.923], [3.281, 2.95, 19.185], [4.137, 5.604, 18.533], [1.979, 3.669, 24.504], [7.229, 1.264, 22.492], [6.148, 1.403, 16.8], [3.734, 6.519, 22.498], [0.218, 1.268, 22.497], [5.618, 2.545, 20.335], [5.478, 5.108, 22.98], [0.223, 9.239, 22.698], [7.228, 6.517, 22.501], [6.67, 0.447, 18.584], [3.724, 9.239, 22.691], [8.973, 3.668, 24.512], [9.117, 3.716, 18.516], [1.865, 3.206, 17.663], [3.727, 7.77, 24.084], [2.162, 9.389, 18.925], [0.225, 7.772, 24.091], [8.975, 5.109, 22.988], [1.986, 0.388, 20.784], [5.476, 1.225, 24.444], [7.225, 7.769, 24.088], [3.724, 1.264, 22.492], [9.439, 7.818, 19.79], [7.227, 9.236, 22.693], [5.477, 6.475, 24.457], [5.392, 9.204, 19.184], [0.224, 2.521, 24.082], [0.551, 2.743, 19.131], [5.476, 10.353, 22.975], [0.227, 6.52, 22.506], [8.973, 8.92, 24.516], [1.974, 10.356, 22.98], [5.473, 3.667, 24.504], [5.261, 4.054, 18.953], [1.794, 7.836, 20.096], [2.385, 8.976, 16.912], [9.157, 5.234, 20.887], [1.974, 1.229, 24.448], [8.974, 10.356, 22.981], [7.2, 1.274, 20.399], [1.978, 5.11, 22.982], [0.765, 3.036, 10.651], [8.971, 1.226, 24.455], [2.25, 1.725, 16.453], [6.913, 8.193, 18.397], [8.781, 2.448, 20.06], [3.826, 8.056, 18.66], [1.61, 6.841, 15.02], [3.052, 3.964, 10.147], [7.006, 1.43, 14.924], [4.24, 7.298, 13.308], [9.258, 4.12, 10.664], [0.394, 10.4, 18.803], [4.756, 0.14, 16.168], [7.318, 6.549, 20.116], [10.414, 3.528, 16.754], [9.127, 2.321, 15.325], [7.252, 4.545, 18.715], [0.024, 5.894, 16.208], [0.265, 7.269, 12.415], [10.139, 9.082, 11.407], [7.304, 10.058, 14.022], [3.26, 6.852, 16.388], [9.616, 8.018, 14.16], [8.908, 9.222, 18.318]]}, "structure_after_r2SCAN": {"cell_angstrom": [10.5, 10.5, 30.0], "elements": "O Si O Si O O Si Si O Si O Si O O O O Si O O O O Si Si O O O Si O O O O O Si O O O O Si O O O O Si O O Si Si Si O O O Si O O Si O O O O O O Si Si O O O O O Si Si Si Si O O O O O Hf O Hf O Hf O O O O Hf O O O Hf O O O Hf Hf O O O O O Hf O O O Hf O O O O O Hf Hf Hf Hf Hf Hf O O Hf O O O O Hf Hf O Hf O O Hf O Hf O O O O Hf Hf Hf O O O O O O O O O O Bi O O La O Bi O Bi La O Bi Bi O Bi", "tags": "11000111100000111010100001100110101010001001010000001100100111111111110012121112111122121221121111122122122212211212212221221212222211112212121111111111111111111111", "positions_angstrom": [[3.103, 9.725, 13.594], [6.375, 2.633, 11.32], [5.775, 4.204, 5.745], [0.482, 7.724, 6.388], [7.397, 4.171, 7.755], [5.124, 3.587, 11.385], [5.564, 10.4, 10.863], [3.791, 8.772, 12.542], [7.468, 3.218, 12.359], [7.151, 4.893, 6.308], [1.87, 5.605, 8.624], [2.647, 4.184, 8.634], [4.549, 8.046, 6.646], [10.038, 4.964, 7.62], [6.997, 2.515, 9.838], [7.271, 5.141, 10.313], [6.436, 6.426, 9.98], [0.224, 9.252, 5.844], [7.47, 7.713, 9.994], [6.677, 8.81, 7.759], [5.804, 1.202, 11.766], [1.114, 0.074, 6.297], [10.056, 5.0, 5.989], [2.691, 8.866, 8.55], [0.391, 0.531, 7.665], [9.884, 7.923, 16.549], [3.541, 3.659, 11.608], [0.072, 7.45, 7.964], [1.223, 1.496, 5.516], [10.268, 5.943, 10.166], [0.498, 0.944, 12.291], [8.544, 4.627, 5.484], [2.86, 9.764, 9.91], [0.797, 4.043, 5.508], [2.809, 2.316, 12.134], [3.434, 2.932, 5.8], [6.91, 10.21, 10.037], [5.918, 7.465, 7.277], [4.088, 4.281, 7.899], [10.306, 6.548, 5.506], [0.528, 9.834, 14.761], [8.363, 1.619, 7.85], [0.286, 5.98, 8.644], [8.948, 5.271, 12.594], [2.669, 10.062, 6.35], [7.6, 4.608, 13.288], [9.507, 0.617, 8.472], [7.537, 9.067, 9.105], [5.611, 6.534, 8.57], [2.092, 7.518, 6.336], [8.942, 9.605, 8.577], [4.738, 3.371, 6.702], [8.486, 0.343, 12.485], [9.633, 0.96, 10.08], [7.131, 2.637, 8.24], [1.788, 3.089, 7.762], [7.948, 4.101, 14.766], [5.706, 2.26, 7.473], [6.842, 6.506, 6.34], [6.194, 5.477, 13.281], [4.356, 10.404, 9.818], [9.787, 0.128, 11.533], [4.839, 6.017, 12.53], [5.22, 6.557, 11.069], [3.542, 4.985, 12.57], [2.827, 8.703, 11.195], [5.254, 9.274, 11.989], [1.958, 0.587, 10.194], [1.473, 1.766, 11.289], [9.8, 8.925, 15.216], [1.808, 2.898, 6.124], [3.081, 8.616, 6.984], [8.535, 9.943, 15.581], [1.53, 8.499, 24.106], [8.473, -0.326, 20.393], [5.03, 8.497, 24.101], [4.863, 7.529, 20.209], [-0.175, 6.046, 19.958], [4.837, 4.857, 20.408], [3.281, 2.099, 23.668], [1.535, 5.09, 16.654], [3.429, 1.074, 20.02], [9.718, 5.328, 18.106], [4.88, 2.696, 16.859], [3.283, 3.569, 22.277], [6.782, 3.568, 22.286], [2.438, 10.372, 15.393], [1.539, 6.056, 24.05], [1.573, 5.009, 20.414], [-0.22, 3.572, 22.289], [6.779, 2.095, 23.672], [7.827, 2.081, 16.974], [5.054, -0.339, 20.458], [8.529, 6.055, 24.057], [3.257, 6.225, 19.862], [-0.362, 0.886, 19.945], [3.339, -0.231, 18.533], [2.883, 2.609, 18.876], [3.642, 5.186, 18.148], [1.534, 3.248, 24.097], [6.784, 0.842, 22.086], [5.857, 1.11, 16.458], [3.288, 6.097, 22.091], [-0.228, 0.846, 22.091], [5.204, 2.169, 19.948], [5.033, 4.686, 22.574], [-0.222, 8.817, 22.292], [6.783, 6.095, 22.095], [6.295, 0.074, 18.217], [3.279, 8.817, 22.285], [8.528, 3.246, 24.105], [8.706, 3.484, 18.302], [1.485, 3.095, 17.424], [3.281, 7.348, 23.678], [1.698, 9.076, 18.576], [-0.22, 7.35, 23.685], [8.53, 4.687, 22.581], [1.552, -0.008, 20.384], [5.031, 0.803, 24.038], [6.78, 7.347, 23.682], [3.279, 0.842, 22.086], [8.96, 7.51, 19.596], [6.782, 8.814, 22.287], [5.032, 6.053, 24.051], [4.941, 8.844, 18.741], [-0.222, 2.099, 23.676], [0.167, 2.518, 18.873], [5.031, 9.931, 22.568], [-0.218, 6.098, 22.1], [8.528, 8.498, 24.11], [1.528, 9.934, 22.574], [5.028, 3.245, 24.098], [4.838, 3.694, 18.595], [1.359, 7.493, 19.728], [2.019, 8.805, 16.558], [8.744, 4.789, 20.428], [1.528, 0.807, 24.042], [8.528, 9.935, 22.575], [6.78, 0.917, 20.018], [1.533, 4.688, 22.575], [0.718, 3.081, 10.786], [8.526, 0.804, 24.048], [1.892, 1.642, 16.203], [6.478, 7.838, 17.995], [8.36, 2.098, 19.747], [3.35, 7.675, 18.225], [1.2, 6.722, 14.574], [2.997, 3.901, 10.141], [6.753, 1.161, 14.636], [4.154, 7.333, 13.253], [9.218, 4.111, 10.669], [-0.034, 10.141, 18.396], [4.418, -0.135, 15.946], [6.864, 6.211, 19.737], [10.056, 3.35, 16.537], [8.831, 2.103, 15.122], [6.811, 4.251, 18.385], [-0.427, 5.67, 15.907], [0.149, 7.25, 12.424], [10.151, 9.089, 11.311], [7.283, 9.752, 13.796], [2.828, 6.713, 16.011], [9.157, 8.063, 13.975], [8.476, 8.92, 18.091]]}, "run_times": ["melt and quench of 2 cells with the learned potential PET-MAD, 64 runs (164 atoms): 2,636 to 8,797 s each on 4 vCPUs (AMD EPYC, Intel Xeon).", "r²SCAN relaxation, 127 runs (164 atoms): 116 to 1,249 s each on 16 vCPUs (AMD EPYC, Intel Xeon).", "HSE06 single point, 4 runs (164 atoms): 659 to 1,110 s each on 16 vCPUs (Intel Xeon)."]}